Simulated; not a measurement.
{"formula": "Nb3Se5Cl7", "space_group": "P2_1/m", "property": "relaxed structure and formation energy", "method": {"name": "r²SCAN+rVV10", "program": "dft", "known_error": "On crystals of molecules or chains in our tests, it missed measured formation enthalpies by 0.07 eV per atom and volumes by 3% on average. Its competing phases and elements may have used any of our builds. Put on one zero, their energies agreed within 0.13 meV per atom in nine of ten, but about one magnetic run in fifty ended in another state."}, "notes": ["A learned potential took the relaxation's first steps, and DFT finished it. No distortion of lower symmetry was looked for, except any that an order of spins or orbitals brings, so the crystal may be unstable against one.", "The hull is built from a list of measured and predicted phases of these elements, in the same method. Most of those were relaxed by a learned potential and then loosely by DFT, which in a few left the potential's cell as it was.", "In our tests the cohesive energies of 22 transition metals missed by 0.4 eV per atom on average, and a compound carries its elements' errors in proportion.", "A label such as Nb1 counts that element's sites, in the structure's order.", "The formation energy is relative to bcc Nb, trigonal Se and Cl₂ molecules.", "Our list of phases has no other structure of this formula, so none was compared.", "The gap in r²SCAN+rVV10 is typically 20 to 30% too narrow, by our tests."], "structure": {"cell": {"a": 7.62, "b": 12.661, "c": 8.093, "beta": 106.88}, "sites": [["Nb", "2e", 0.0958, 0.25, 0.018], ["Nb", "4f", 0.4769, 0.1096, 0.4405], ["Se", "2e", 0.0719, 0.25, 0.7322], ["Se", "4f", 0.2112, 0.5298, 0.3728], ["Se", "4f", 0.3131, 0.026, 0.6548], ["Cl", "2e", 0.2103, 0.25, 0.3713], ["Cl", "2e", 0.5547, 0.25, 0.6833], ["Cl", "2e", 0.6754, 0.25, 0.3525], ["Cl", "4f", 0.1078, 0.6171, 0.9613], ["Cl", "4f", 0.3526, 0.1169, 0.0984]], "relaxed_in": "r²SCAN+rVV10", "before_relaxation": {"source": "a measured one from the Crystallography Open Database", "space_group": "P2_1/m", "cell": {"a": 7.599, "b": 12.675, "c": 8.051, "beta": 106.27}, "sites": [["Nb", "2e", 0.0939, 0.25, 0.0223], ["Nb", "4f", 0.4767, 0.11, 0.4392], ["Se", "2e", 0.0697, 0.25, 0.7369], ["Se", "4f", 0.213, 0.5303, 0.3756], ["Se", "4f", 0.315, 0.0265, 0.657], ["Cl", "2e", 0.2108, 0.25, 0.375], ["Cl", "2e", 0.5545, 0.25, 0.6819], ["Cl", "2e", 0.6762, 0.25, 0.3532], ["Cl", "4f", 0.1094, 0.6164, 0.9596], ["Cl", "4f", 0.354, 0.1182, 0.0983]]}}, "values": {"formation_energy_eV_per_atom": -1.24, "energy_above_hull_meV_per_atom": 5, "cohesive_energy_eV_per_atom": 4.11, "band_gap_eV": 1.25, "gap_is_direct": false, "least_direct_gap_eV": 1.29, "density_g_per_cm3": 4.1, "volume_Å3_per_atom": 24.9, "magnetic_order": "none", "dimensions_of_bonding": 1, "is_polar": false, "nearest_neighbours_Å": {"Nb–Se": 2.27, "Se–Se": 2.3, "Nb–Cl": 2.33}, "neighbours": {"Nb1": "1 Se at 2.27 Å and 5 Cl (2 at 2.33, 2 at 2.52 and 1 at 2.74 Å) [NbSeCl₅ octahedron, uneven bonds, angles 75 to 102°]", "Nb2": "4 Cl at 2.57 to 2.65 Å, 4 Se (1 at 2.61, 2 at 2.62 and 1 at 2.63 Å) and 1 Nb at 2.93 Å", "Se1": "1 Nb at 2.27 Å", "Se2 and Se3": "1 Se at 2.30 Å and 2 Nb at 2.61 to 2.63 Å", "Cl1": "3 Nb (2 at 2.63 and 1 at 2.74 Å)", "Cl2, Cl3 and Cl5": "2 Nb at 2.52 to 2.65 Å (87 to 108° apart)", "Cl4": "1 Nb at 2.33 Å"}, "lowest_mixture_of_other_formulas": [{"formula": "NbSe2Cl2", "space_group": "P-1", "share_of_atoms": 0.667, "formation_energy_eV_per_atom": -1.166, "structure_is_from": "the Materials Project"}, {"formula": "NbSeCl3", "space_group": "P2/c", "share_of_atoms": 0.333, "formation_energy_eV_per_atom": -1.401, "structure_is_from": "the Materials Project"}], "energy_above_that_mixture_meV_per_atom": 5}, "measured": ["Measured at an unlisted temperature: a = 7.599 Å, b = 12.675 Å, c = 8.051 Å and β = 106.27° (Rijnsdorp and Jellinek, Journal of Solid State Chemistry 28, 149, 1979; COD 1525157). The relaxed volume is 0.4% larger. In the measured cell, the relaxed fractional coordinates put every atom within 0.05 Å of its measured place.", "Measured: band gap 1.49 eV (monoclinic, 300 K).", "Measured: volume 24.81 Å³/atom (diffraction)."], "notes_on_the_results": {"notes": ["Through its 1 Se and 5 Cl, Nb1 shares edges with 2 Nb. Through its 4 Se and 4 Cl, Nb2 shares faces with 2 Nb, and an edge with 1 Nb.", "The strongest bonds, judged by their lengths, form chains, and the shortest contact between those is Se–Cl at 3.38 Å.", "No lower state came from starting with parallel or opposed spins.", "The band gap is indirect, from the zone-boundary point k = (0.5, 0, 0) to the zone-boundary point k = (0, 0, 0.5). The least direct gap lies at the zone-boundary point k = (0.5, 0, 0). Here k is in the reciprocal axes of the conventional cell."]}, "run_times": {"relaxation_and_ground_state": ["r²SCAN+rVV10 single point, 2 runs (30 atoms, 12 k-points, spin-polarised): 11 s (light settings) and 13 s on 16 vCPUs (AMD EPYC).", "r²SCAN+rVV10 single point (30 atoms, 12 k-points, light settings): 13 s on 4 vCPUs (AMD EPYC).", "r²SCAN+rVV10 relaxation, 2 runs (30 atoms): 14 s (63 k-points, 2 steps) and 71 s (12 k-points, 11 steps) on 16 vCPUs.", "r²SCAN+rVV10 single point with band energies, 3 runs (30 atoms, 12 k-points): from 10 s (bands at 17 k-points) to 87 s (bands at 70 k-points) on 16 vCPUs, summing to 2.0 min.", "Together these used 61 vCPU-minutes."]}}